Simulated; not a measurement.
{"formula": "ZnGeN2", "space_group": "Pna2_1", "property": "the band gap in LAK, TASK, mTASK or HLE17, semilocal stand-ins for a hybrid", "method": {"name": "a meta-GGA made for gaps, starting from the crystal as relaxed in r²SCAN", "program": "VASP 6.6.1", "settings": {"functional": "TASK"}, "run_in": "TASK", "in_general": "Each meta-GGA is self-consistent on the ground state's structure and magnetic order, without spin–orbit coupling. In our tests against measured gaps, mean errors for s–p semiconductors and wide-gap insulators were: TASK +0.1 and −0.5 eV, mTASK +0.4 and +0.5, LAK −0.2 and −2.4, HLE17 −0.3 and −1.7, and r²SCAN −0.6 and −2.5. All were low for oxides with empty d shells, and TASK averaged −0.7 in oxides and fluorides. VASP gives the levels, and our own scripts find the band edges. Any check in GPAW calls Libxc through a wrapper of our own for LAK and HLE17, and makes some of its PAW files afresh."}, "structure": {"cell": {"a": 5.447, "b": 6.425, "c": 5.188}, "sites": [["Zn", "4a", 0.0837, 0.1246, 0], ["Ge", "4a", 0.0767, 0.6254, 0.0008], ["N", "4a", 0.0661, 0.61, 0.3595], ["N", "4a", 0.0979, 0.1403, 0.3929]], "relaxed_in": "r²SCAN", "starting_structure": "a measured one from the Crystallography Open Database"}, "values": {"band_gap_in_TASK_in_eV": 2.88, "excess_of_the_least_direct_gap_over_the_band_gap_in_TASK_in_eV": 0}, "notes_on_the_results": {"notes": ["Band gap in TASK, by VASP, on the structure that r²SCAN gave: 2.88 eV, direct, at Γ.", "Band gap in r²SCAN itself, by our DFT code in the ground state: 2.30 eV, direct, at Γ."]}, "run_times": {"this_calculation": ["VASP, TASK ground state and band-edge search (16 atoms, 54 k-points): 5.1 min on 16 vCPUs (Intel Xeon)."]}}